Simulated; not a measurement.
{"formula": "Y4PTe2S", "space_group": "P2/m", "property": "orbital make-up of the electronic states", "method": {"name": "r²SCAN+rVV10, with Löwdin's projections of the states", "program": "our DFT code", "known_error": "In our tests on 61 crystals, our DFT code and VASP agreed within 0.05 eV on a centre and 1 point on a share nine times in ten, but another choice of orbitals often changes a share by 10 to 60% of itself, and typically moves a centre by 0.1 eV, or by 0.3 for an early metal's d and 0.7 for a metal's p."}, "notes": ["Our DFT code projects the states on free atoms' orbitals, made orthogonal by Löwdin's method, and our own script averages over energy, so counts and shares are approximate.", "A shell's centre is the mean energy of the middle 80% of its filled states, over all its element's atoms, and its marks are the means around their 10% and 90% points. Its count includes its share of the bonds, so a formally empty shell has one too.", "Energies are from the Fermi level, and states are counted down to −17 eV. A shell may have gaps between its marks, so its centre is a mean and needn't be a level. Weight in a distant band can pull a mark far out, and the centre too.", "Densities of states are of both spins, and are converged to about 5%, except beside narrow peaks and in dips. Those at the Fermi level are averaged over about 0.1 eV, so beside a steep edge they take in its tail.", "The rest of the states lies in shells that aren't named, such as most elements' outer s, or in no orbital, as between the atoms. Most metals' empty p shells aren't projected on, so their neighbours' counts and shares take in part of that weight.", "The d shell of Y is wide enough to take in part of the neighbours' states, so its weight in the filled states and at the Fermi level can be too high.", "These states are calculated without spin–orbit coupling, which would split Te 5p."], "structure": {"cell": {"a": 7.069, "b": 4.089, "c": 7.368, "beta": 108.67}, "sites": [["Y", "2m", 0.2607, 0, 0.7923], ["Y", "2n", 0.233, 0.5, 0.2083], ["P", "1a", 0, 0, 0], ["Te", "1f", 0, 0.5, 0.5], ["Te", "1g", 0.5, 0, 0.5], ["S", "1e", 0.5, 0.5, 0]], "relaxed_in": "r²SCAN+rVV10", "starting_structure": "a calculated one from the Alexandria database"}, "values": {"filled_shells": {"Y 4d": {"electrons_per_atom": 2.2, "centre_eV": null, "lower_mark_eV": null, "upper_mark_eV": -0.4}, "P 3p": {"electrons_per_atom": 3.9, "centre_eV": -3.55, "lower_mark_eV": -4.8, "upper_mark_eV": -2.8}, "Te 5s": {"electrons_per_atom": 1.6, "centre_eV": -12.43, "lower_mark_eV": -12.8, "upper_mark_eV": -11.8}, "Te 5p": {"electrons_per_atom": 4.6, "centre_eV": -4.02, "lower_mark_eV": -5.4, "upper_mark_eV": -2.7}, "S 3p": {"electrons_per_atom": 4.6, "centre_eV": -5.47, "lower_mark_eV": -6.1, "upper_mark_eV": -4.3}}, "states_at_the_fermi_level_per_eV_per_atom": 0.36, "mean_states_per_eV_per_atom_in_ranges_from_the_fermi_level": {"−1.5 to 0 eV": 0.25, "−0.3 to 0 eV": 0.34, "0 to 0.3 eV": 0.31, "0 to 1.5 eV": 0.5}, "shares_at_the_fermi_level_percent": {"Y 4d": 83, "Te 5p": 6, "P 3p": 2, "S 3p": 2, "the rest": 7}, "states_at_the_fermi_level_per_eV_per_atom_of_its_element": {"Y 4d": 0.6, "P 3p": 0.06, "Te 5s": 0.005, "Te 5p": 0.083, "S 3p": 0.045}}, "ground_state": {"method": "r²SCAN+rVV10", "program": "our DFT code", "energy_above_hull_meV_per_atom": 17, "magnetic_order": "none"}, "notes_on_the_results": {"notes": ["Part of Y 4d lies far down, among the s bands, which pull its lower mark down to −9.5 eV, and can pull its centre too, which comes out at −3.49 eV, so neither is given as a value.", "Within 1.5 eV of the Fermi level the density of states, per eV and atom and averaged over about 0.1 eV, is highest (0.83) at the upper end of that range. Within 1.5 eV of the Fermi level it is lowest (0.038) at the lower end of that range."]}, "run_times": {"this_property": ["Our DFT code, r²SCAN+rVV10 single point with density of states (8 atoms, 270 k-points, 1,600-point k-mesh for the density of states): 33 s on 16 vCPUs (AMD EPYC)."]}}